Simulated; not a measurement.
{"formula": "Mg3HgS4", "space_group": "Pmn2_1", "property": "surface energy and band edges", "of": {"face": "(0 1 0)", "termination": "MgHgS2, with Mg2S2 at 1.17 Å beneath it as cut"}, "method": {"name": "r²SCAN on a slab, with HSE06 for the band edges that are marked so", "program": "dft", "known_error": "In our tests on ten faces, ionisation energies were on average 0.4 eV off in HSE06 and 0.8 in r²SCAN, and up to 1.1 and 1.7 too low (MgO), and seven faces' affinities 0.3 and 0.4 eV off on average, and up to 0.9 and 1.2; the surface energy is untested."}, "notes": ["The band edges are the crystal's own, and leave out the face's states in the gap.", "The cut breaks 3.7 Hg–S (2.58 Å) and 3.7 Mg–S (2.44 Å) bonds per nm², for the two new faces together.", "The slab is bare and stoichiometric. A learned potential (PET-OMat) chose its cut and starting positions, from which r²SCAN relaxed it, with its middle held. A reconstruction may have been missed.", "The values leave out spin–orbit coupling.", "The remaining notes are on the crystal's structure and ground state.", "The gap in r²SCAN is typically 20 to 30% too narrow, by our tests."], "values": {"surface_energy_J_per_m2": 0.45, "ionisation_energy_eV": 6.71, "electron_affinity_eV": 4.04, "ionisation_energy_hse06_eV": 7.09, "electron_affinity_hse06_eV": 3.87, "gap_at_face_eV": 2.53, "filled_surface_states_above_valence_top_eV": 0.13, "tensile_surface_stress_averaged_over_directions_N_per_m": -0.1, "outer_atoms_move_out_from_slab_middle_A": {"S": 0.13, "Mg": -0.47, "Hg": -0.58}}, "structure": {"cell": {"a": 8.114, "b": 7.025, "c": 6.585}, "sites": [["Mg", "2a", 0, 0.1684, 0], ["Mg", "4b", 0.2501, 0.6662, 0.0005], ["Hg", "2a", 0, 0.8333, 0.4975], ["S", "2a", 0, 0.1791, 0.6277], ["S", "2a", 0, 0.8351, 0.1064], ["S", "4b", 0.2413, 0.3389, 0.1282]], "relaxed_in": "r²SCAN", "starting_structure": "a calculated one from the Alexandria database", "slab": {"atoms": 48, "thickness_A": 21.1, "surface_cell": {"a": 6.58, "b": 8.11, "gamma": 90.0}}}, "ground_state": {"method": "r²SCAN", "program": "dft", "energy_above_hull_meV_per_atom": 29, "magnetic_order": "none"}, "run_times": {"this_property": ["The learned potential PET-OMat, first guess at the structure, which DFT may not use (16 atoms): 7 s on 4 vCPUs (AMD EPYC).", "The learned potential PET-OMat, screening and relaxations of candidate slabs, 3 runs (at most 128 atoms): from 41 s (1 face) to 7.6 min (13 faces) on 16 vCPUs (AMD EPYC), summing to 9.8 min.", "r²SCAN relaxation in a fixed cell, 6 runs (cell with vacuum): from 19 s (32 atoms, 6 k-points, 5 steps) to 37 s (48 atoms, 9 k-points, 6 steps) on 16 vCPUs (AMD EPYC), summing to 2.5 min.", "r²SCAN single point, 8 runs: from 17 s (16 atoms, 36 k-points) to 44 s (32 atoms, 8 k-points, cell with vacuum) on 4 vCPUs (AMD EPYC), summing to 3.7 min.", "r²SCAN single point, 5 runs (cell with vacuum): from 16 s (32 atoms, 12 k-points) to 27 s (48 atoms, 12 k-points) on 16 vCPUs (AMD EPYC), summing to 1.8 min.", "r²SCAN single point with band energies, 3 runs (48 atoms, cell with vacuum): from 36 s (12 k-points, bands at 16 k-points) to 54 s (12 k-points, bands at 20 k-points) on 16 vCPUs (AMD EPYC), summing to 2.2 min.", "r²SCAN single point with band energies, 2 runs (16 atoms, bands at 1 k-point): 14 s (24 k-points) and 17 s (36 k-points) on 4 vCPUs (AMD EPYC).", "HSE06 single point (16 atoms, 36 k-points): 22 s on 16 vCPUs (AMD EPYC).", "HSE06 single point, 3 runs (32 atoms, 4 k-points, cell with vacuum): 26 to 46 s each on 16 vCPUs (AMD EPYC), summing to 1.7 min.", "Together these used 5.2 vCPU-hours.", "These runs were for 3 cuts of its faces together."]}}